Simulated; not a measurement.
{"formula": "TiV2Al3", "space_group": "Cmmm", "property": "magnetic ground state among collinear orders", "method": {"name": "r²SCAN", "program": "dft", "known_error": "On metals of V to Ni other than oxides and halides in our tests, it told rightly whether a magnet has a net moment or is an antiferromagnet in 82 of 96, made strong magnets' net moments 14% too large on average, and gave moments to 13 of 22 that have no magnetic order. Its competing phases and elements may have used any of our builds. Put on one zero, their energies agreed within 0.13 meV per atom in nine of ten, but about one magnetic run in fifty ended in another state."}, "notes": ["The moments are spins alone, and a site's is that within a sphere whose radius is about 0.4 of its atom's shortest bond.", "Plain r²SCAN's moments in the antiferromagnetic metals that we tested were about right where the measured ones are large, but 1 to 2 μB too high where those are about 2 μB or less. Plain r²SCAN also gives moments, small or large, to many metals that have no magnetic order.", "r²SCAN's large moments on V made several metals' volumes over 5% too large in our tests."], "caution": "Some of these results are doubtful; see the notes after them.", "structure": {"cell": {"a": 3.949, "b": 11.65, "c": 3.961}, "sites": [["Ti", "2a", 0, 0, 0], ["V", "4i", 0, 0.3261, 0], ["Al", "2c", 0.5, 0, 0.5], ["Al", "4j", 0, 0.1668, 0.5]], "relaxed_in": "r²SCAN", "starting_structure": "a calculated one from the Alexandria database"}, "values": {"magnetic_order": "antiferromagnetic", "kind_of_order_is_decided_in_this_method": true, "net_moment_μB_per_formula_unit": 0.0, "site_moments_μB": {"Ti": [0.8, -0.8], "V": [1.62, -1.62]}, "list_of_orders": [{"order": "the ground state's order (spins opposed in all of the V–V pairs at 2.65 Å and half of the Ti–Ti pairs at 3.95 Å)", "energy_meV_per_magnetic_atom": -148}, {"order": "spins opposed in all of the V–V pairs at 2.65 Å and none of the Ti–Ti pairs at 3.95 Å (0.3 μB on Ti and 1.0 μB on V)", "energy_meV_per_magnetic_atom": -0.1}, {"order": "no moments", "energy_meV_per_magnetic_atom": 0}]}, "ground_state": {"method": "r²SCAN", "program": "dft", "energy_above_hull_meV_per_atom": 20}, "notes_on_the_results": {"notes": ["By their coarse meshes of k-points, the list's energies can be several meV off.", "Spins are opposed in all of the V–V pairs at 2.65 Å. Only some starts reach its moments, and DFT often gives such a metal moments that the real one lacks, so this one's may not be real.", "This is the lowest state found from 22 collinear starts. The list's distances and energies, per V, are from rougher runs with fewer k-points, on one structure close to the final one. With the two compared states relaxed and with the full k-points, this state lies 97 meV per V below the state without moments."]}}